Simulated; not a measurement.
{"formula": "PdSi", "space_group": "Pnma", "property": "relaxed structure and formation energy", "method": {"name": "r²SCAN", "program": "dft", "known_error": "On alloys and other crystals with few anions or none in our tests, it missed measured formation enthalpies by 0.05 eV per atom and volumes by 1.5% on average."}, "notes": ["A learned potential took the relaxation's first steps, and DFT finished it. No distortion of lower symmetry was looked for, except any that an order of spins or orbitals brings, so the crystal may be unstable against one.", "The hull is built from a list of measured and predicted phases of these elements, in the same method. Most of those were relaxed by a learned potential and then loosely by DFT, which in a few left the potential's cell as it was.", "In our tests the cohesive energies of 22 transition metals missed by 0.4 eV per atom on average, and a compound carries its elements' errors in proportion.", "The states at the Fermi level are averaged over about 0.1 eV.", "The formation energy is relative to fcc Pd (ferromagnetic in r²SCAN, unlike the real metal; the moments lower it by about 10 meV per atom) and diamond Si."], "structure": {"cell": {"a": 5.582, "b": 3.45, "c": 6.132}, "sites": [["Pd", "4c", 0.0029, 0.25, 0.1912], ["Si", "4c", 0.1761, 0.25, 0.5723]], "relaxed_in": "r²SCAN", "before_relaxation": {"source": "a measured one from the Crystallography Open Database", "space_group": "Pnma", "cell": {"a": 5.617, "b": 3.391, "c": 6.153}, "sites": [["Pd", "4c", 0.0043, 0.25, 0.1906], ["Si", "4c", 0.177, 0.25, 0.5722]]}}, "values": {"formation_energy_eV_per_atom": -0.51, "energy_above_hull_meV_per_atom": 2, "cohesive_energy_eV_per_atom": 4.89, "band_gap_eV": 0.0, "states_at_fermi_level_per_eV_per_atom": 0.25, "unenhanced_sommerfeld_coefficient_mJ_per_K2_per_mol_of_atoms": 0.59, "density_g_per_cm3": 7.56, "volume_Å3_per_atom": 14.76, "magnetic_order": "none", "dimensions_of_bonding": 3, "is_polar": false, "nearest_neighbours_Å": {"Pd–Si": 2.44}, "neighbours": {"Pd": "6 Si at 2.44 to 2.59 Å and 4 Pd (2 at 2.88 and 2 at 2.91 Å)", "Si": "6 Pd at 2.44 to 2.59 Å and 2 Si at 2.76 Å"}, "lowest_mixture_of_other_formulas": [{"formula": "Pd2Si", "space_group": "P-62m", "share_of_atoms": 0.75, "formation_energy_eV_per_atom": -0.683, "structure_is_from": "the Materials Project"}, {"formula": "Si", "share_of_atoms": 0.25}], "energy_above_that_mixture_meV_per_atom": 2}, "measured": ["Measured at an unlisted temperature: a = 5.617 Å, b = 3.391 Å and c = 6.153 Å (Acta Chemica Scandinavica 24, 1466, 1970; COD 1527349). The relaxed volume is 0.8% larger. In the measured cell, the relaxed fractional coordinates put every atom within 0.01 Å of its measured place.", "Measured: band gap 0 eV (B31, a metal, no gap).", "Measured: density 7.69 g/cm³.", "Measured: formation enthalpy -54 kJ/mol.", "Measured: volume 14.51 Å³/atom (diffraction).", "Measured: volume 14.65 Å³/atom (diffraction)."], "notes_on_the_results": {"notes": ["Learned potentials relaxed some other structures of this formula and put them higher, and DFT didn't calculate them. The nearest are in space groups P-1 and I4/mcm, and are estimated to lie about 110 and 160 meV per atom higher.", "The relaxed crystal is itself among the listed phases, one from the Materials Project, and the Materials Project or the COD lists a sample in its space group.", "No lower state came from starting with parallel spins."]}, "run_times": {"relaxation_and_ground_state": ["r²SCAN single point, 5 runs (8 atoms): from 8 s (280 k-points, light settings) to 56 s (280 k-points, spin-polarised, light settings) on 4 vCPUs, summing to 2.2 min.", "r²SCAN relaxation (8 atoms, 320 k-points, 7 steps): 32 s on 16 vCPUs (AMD EPYC).", "r²SCAN single point with band energies (8 atoms, 400 k-points, bands at 315 k-points): 12 s on 16 vCPUs (AMD EPYC).", "Together these used 21 vCPU-minutes."]}}